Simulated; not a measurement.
{"formula": "CoNbO4", "space_group": "C2/m", "property": "point defect", "of": {"defect": "Mo on Nb's site"}, "method": {"name": "HSE06 supercell at one k-point, with the atoms held where r²SCAN left them after a search in PBEsol, and corrected for its size", "program": "VASP 6.6.1, with our DFT code for the band gap and the permittivities, and pydefect 0.10.1 for the correction"}, "notes": ["Charges from +1 to −1 were calculated, in a supercell of 96 atoms whose images lie 10.0 Å apart. There, at one mean-value k-point, away from Γ, VASP relaxed ten defect structures with PBEsol, and then, with r²SCAN, the best at each charge that the defect held. A relaxation stops, often at its first step in the second functional, once it is predicted to gain under 4 meV more in the first or 8 meV in the second, and that gain is counted. One that runs out of steps may have up to 50 meV left. The size correction (after Kumagai and Oba) uses a static permittivity of 8.9 to 18.2 by axis.", "Only the nearest neighbours are listed, so longer bonds may be left out. The host's Co may turn high-spin beside a defect, which wasn't sought, so lower states may have been missed.", "HSE06 may make the gap of a non-magnetic compound of Co far too wide, as it does pyrite's by over 1 eV, so levels may lie nearer one edge or both than is given.", "The remaining notes are on the crystal's structure and ground state.", "The gap in r²SCAN is typically 20 to 30% too narrow, by our tests."], "caution": "Some of these results are doubtful; see the notes after them.", "structure": {"cell": {"a": 12.076, "b": 3.794, "c": 6.447, "beta": 107.84}, "sites": [["Co", "4i", 0.2047, 0, 0.3278], ["Nb", "4i", 0.1048, 0, 0.7371], ["O", "4i", 0.0571, 0, 0.3623], ["O", "4i", 0.1438, 0, 0.0272], ["O", "4i", 0.2635, 0, 0.6384], ["O", "4i", 0.3582, 0, 0.3021]], "relaxed_in": "r²SCAN", "starting_structure": "a measured one from the Crystallography Open Database"}, "values": {"host_band_gap_eV": 3.37, "stable_charges": null, "transition_levels": [{"charges": "+1/0", "above_valence_band_eV": null, "below_conduction_band_eV": null}]}, "ground_state": {"method": "r²SCAN", "program": "our DFT code", "energy_above_hull_meV_per_atom": 38, "magnetic_order": "none"}, "notes_on_the_results": {"notes": ["VASP then ran HSE06 on two of the defect's structures and on the perfect cell, with the atoms held. Those are the states that were stable in r²SCAN or might become so, with any other spin that lay lowest in PBEsol but that neither of the two could hold, and the hybrid hasn't tested any other charge. The valence-band top is the perfect cell's highest level, moved by r²SCAN's step from its k-point to the true top, and the gap of 3.4 eV is HSE06's by our DFT code.", "The study in r²SCAN has these doubts. At a charge of 0 no state was found that holds the electron tightly, but it may well trap itself on Co, so that charge's energy and levels aren't settled. The hybrid ran only on its structures, so a level beside a charge of 0 isn't settled here either.", "As the Fermi level rises through the gap, the defect's charge seems to go from +1 to 0. (+1/0) isn't settled, and came out 2.79 eV above the valence-band top and 0.58 eV below the conduction-band bottom. No negative state was found to be stable in the gap.", "Counting from the valence-band top, the study from r²SCAN's energies, in the same gap, has (+1/0) shallow, about 0.076 eV from the conduction-band bottom by a hydrogen-like model. Not all of that study's levels are settled.", "At a charge of +1, it has 4 O at 1.74 to 1.90 Å, where Nb had 4 O at 1.78 to 1.98 Å. At a charge of 0, with one unpaired electron and 47% of the atoms' spin on one Co, it has 4 O at 1.74 to 1.91 Å, where Nb had 4 O at 1.78 to 1.98 Å.", "At a charge of 0, HSE06 leaves a force of 1.6 eV/Å, net of any in the perfect cell, on an atom, so that state might gain up to some tenths of an eV by relaxing.", "Where Mo has a partly filled d or f shell, its levels are less sure, since its structures and spins come from semilocal functionals, and a hybrid too can misplace such a shell. At a charge of −1 the extra electrons spread widely from each of the search's usual starting structures that settled in PBEsol, whose conduction band lies too low. So four distorted starting structures were relaxed again at a k-point where that band lies 0.33 eV higher. None gave a settled structure with those electrons localised in the gap. A DX centre isn't ruled out.", "The remaining notes are on the crystal's structure and ground state.", "Learned potentials relaxed some other structures of this formula and put them higher, and DFT didn't calculate them, so one may still be lower."], "on_the_method": {"known_error": "Twenty donors' levels were 0.13 eV from measured ones on average, but the eight deeper than 0.1 eV were 0.3 off and the worst 1.2."}}, "run_times": {"this_property": ["Our DFT code, r²SCAN single point (12 atoms, 72 k-points): 6 s on 4 vCPUs (AMD EPYC).", "Our DFT code, HSE06 single point with band energies (12 atoms, 135 k-points, bands at 4 k-points): 2.2 min on 16 vCPUs (AMD EPYC).", "Our DFT code, r²SCAN single point with band energies (12 atoms, 128 k-points, bands at 4 k-points): 12 s on 4 vCPUs (AMD EPYC).", "Our DFT code, r²SCAN DFPT Γ-point phonons, permittivity and Born charges with their ground state (12 atoms, 160 k-points, further k-points of its own for the field's response): 1.7 min on 16 vCPUs (AMD EPYC).", "pydefect, finite-size charge corrections, 11 runs: 2 to 3 s each on 4 vCPUs, summing to 24 s.", "Its runs, timed or not, include those on the perfect crystal, and the semilocal search for the defect's structures."]}}